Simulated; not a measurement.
{"formula": "AgCd2InS4", "space_group": "I-42m", "property": "point defect", "of": {"defect": "Ag vacancy"}, "method": {"name": "DD-RSH-CAM supercell at one k-point, with the atoms held where r²SCAN+rVV10 left them after a search in PBEsol, and corrected for its size", "program": "VASP 6.6.1, with our DFT code for the band gap and the permittivities, and pydefect 0.10.1 for the correction", "known_error": "This sort of defect wasn't checked systematically, but donors' levels deeper than 0.1 eV were 0.4 eV from measured ones on average, and anion vacancies' 0.2 eV."}, "notes": ["Charges from +1 to −1 were calculated, in a supercell of 48 atoms whose images lie 10.9 Å apart. There, at one mean-value k-point, away from Γ, VASP relaxed eight defect structures with PBEsol, and then, with r²SCAN+rVV10, the best at each charge that the defect held. A relaxation stops, often at its first step in the second functional, once it is predicted to gain under 4 meV more in the first or 8 meV in the second, and that gain is counted. One that runs out of steps may have up to 50 meV left. The size correction (after Kumagai and Oba) uses a static permittivity of 9.1 to 9.3 by axis.", "Only the nearest neighbours are listed, so longer bonds may be left out.", "The remaining notes are on the crystal's structure and ground state.", "r²SCAN+rVV10 puts Cu's and Ag's filled d levels too high, so such a compound's gap is typically 0.6 to 1.1 eV too narrow, and can close."], "caution": "Some of these results are doubtful; see the notes after them.", "values": {"host_band_gap_eV": 2.3, "stable_charges": [1, -1], "further_charges_may_be_stable": true, "transition_levels": [{"charges": "+1/-1", "above_valence_band_eV": 0.53, "below_conduction_band_eV": 1.77}]}, "structure": {"cell": {"a": 5.864, "c": 11.463}, "sites": [["Ag", "2a", 0, 0, 0], ["Cd", "4d", 0, 0.5, 0.25], ["In", "2b", 0, 0, 0.5], ["S", "8i", 0.2444, 0.2444, 0.377]], "relaxed_in": "r²SCAN+rVV10", "starting_structure": "a calculated one from the Alexandria database"}, "ground_state": {"method": "r²SCAN+rVV10", "program": "our DFT code", "energy_above_hull_meV_per_atom": 5, "magnetic_order": "none"}, "notes_on_the_results": {"notes": ["VASP then ran DD-RSH-CAM on three of the defect's structures and on the perfect cell, with the atoms held. Those are the states that were stable in r²SCAN or might become so, and the hybrid hasn't tested any other charge. The valence-band top is the perfect cell's highest level, moved by r²SCAN's step from its k-point to the true top, and the gap of 2.3 eV is DD-RSH-CAM's by our DFT code. DD-RSH-CAM's share of exact exchange falls from 100% at short range to 17% at long range, which is the inverse of the crystal's electronic permittivity, and is half way between at 0.4 Å.", "As the Fermi level rises through the gap, the defect's charge goes from +1 to −1. (+1/−1) lies 0.53 eV above the valence-band top and 1.77 eV below the conduction-band bottom. It takes more than one electron at once (negative U), and there the charge 0 lies 0.43 eV higher by a hydrogen-like estimate.", "Counting from the valence-band top, the study from r²SCAN+rVV10's energies, in HSE06's gap of 1.8 eV, has (0/−1) shallow, about 0.099 eV from the valence-band top by a hydrogen-like model.", "At a charge of −1, its 4 nearest S (at first 2.55 Å away) move about 0.15 Å inwards. At a charge of +1, one S atom nearby moves 1.0 Å, and then has 1 S at 2.10 Å, while one other S atom moves 1.0 Å towards the site.", "In DD-RSH-CAM some of the charge is in a band at a charge of 0, so that state is left out.", "A charge of 0 came out stable in r²SCAN, and here its energy is only an estimate, so the level that skips it may be false."]}, "run_times": {"this_property": ["Our DFT code, r²SCAN DFPT permittivity and Born charges with their ground state (8 atoms, 147 k-points, 8×8×8 k-mesh for the density and further k-points of its own for the field's response): 34 s on 16 vCPUs (AMD EPYC).", "Our DFT code, RPA@r²SCAN dielectric matrix at one q-point with its ground state (8 atoms, 4 k-points, 822 empty bands, 150 eV screening cutoff): 16 s on 16 vCPUs (AMD EPYC).", "Our DFT code, DD-RSH-CAM single point (8 atoms, 75 k-points): 41 s on 16 vCPUs (AMD EPYC).", "Our DFT code, r²SCAN single point, 2 runs (8 atoms): 9 s (75 k-points) and 10 s (200 k-points) on 4 vCPUs (AMD EPYC).", "Our DFT code, r²SCAN single point with band energies, 3 runs (8 atoms): from 7 s (75 k-points, bands at 3 k-points) to 15 s (75 k-points, bands at 49 k-points) on 4 vCPUs (AMD EPYC), summing to 32 s.", "Our DFT code, HSE06 single point (8 atoms, 75 k-points): 25 s on 16 vCPUs (AMD EPYC).", "Our DFT code, r²SCAN DFPT Γ-point phonons, permittivity and Born charges with their ground state (8 atoms, 147 k-points, 8×8×8 k-mesh for the density and further k-points of its own for the field's response): 71 s on 16 vCPUs (AMD EPYC).", "pydefect, finite-size charge corrections, 9 runs: 2 to 3 s each on 4 vCPUs, summing to 23 s.", "Its runs, timed or not, include those on the perfect crystal, and the semilocal search for the defect's structures."]}}